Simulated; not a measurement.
{"formula": "La3CuSnSe7", "space_group": "P6_3", "property": "piezoelectric response", "method": {"name": "r²SCAN+rVV10, from the Berry phases and stresses of strained cells, the Born charges and the vibrations at Γ, at 0 K, with the response to a field in r²SCAN", "program": "dft", "known_error": "In our tests of r²SCAN on three crystals like wurtzite, d₃₃ was 2 to 20% from the measured one, and a soft crystal's coefficients, or those whose electrons' and atoms' parts largely cancel, can be much further off."}, "notes": ["The coefficients are the independent ones of one domain, in Voigt's notation, with x along a and y in the plane of a and b. e is for a held strain, and d for a free crystal.", "The values leave out spin–orbit coupling.", "The remaining notes are on the crystal's structure and ground state.", "r²SCAN+rVV10 puts Cu's and Ag's filled d levels too high, so such a compound's gap is typically 0.6 to 1.1 eV too narrow, and can close."], "values": {"largest_longitudinal_e_C_per_m2": 1.02, "largest_longitudinal_d_pC_per_N": 31.4, "largest_shear_d_pC_per_N": 36.0, "size_of_hydrostatic_d_pC_per_N": 3.7, "largest_longitudinal_g_mV_m_per_N": 146, "largest_thickness_coupling_k2_percent": 8.1, "largest_shear_thickness_coupling_k2_percent": 11.3, "largest_clamped_film_e31f_C_per_m2": 1.08, "largest_harvesting_figure_GPa": 6.3, "e_C_per_m2": {"e14": -0.02, "e15": -0.16, "e31": -0.46, "e33": 1.02}, "d_pC_per_N": {"d14": -0.6, "d15": -5.6, "d31": -13.8, "d33": 31.4}, "elastic_constants_GPa": {"C11": 97.5, "C12": 32.0, "C13": 42.3, "C33": 69.8, "C44": 29.2}}, "structure": {"cell": {"a": 10.719, "c": 6.313}, "sites": [["La", "6c", 0.1372, 0.3561, 0], ["Cu", "2a", 0, 0, 0.4624], ["Sn", "2b", "1/3", "2/3", 0.5804], ["Se", "2b", "1/3", "2/3", 0.1864], ["Se", "6c", 0.0858, 0.5701, 0.7451], ["Se", "6c", 0.099, 0.2532, 0.4751]], "relaxed_in": "r²SCAN+rVV10", "starting_structure": "a calculated one from the Materials Project"}, "ground_state": {"method": "r²SCAN+rVV10", "program": "dft", "energy_above_hull_meV_per_atom": 0, "magnetic_order": "none"}, "notes_on_the_results": {"notes": ["The longitudinal e is largest in size along c, at +1.02 C/m². Of that, +0.11 comes from the electrons with the atoms held, and +0.91 from the atoms' shifts.", "A plate's most nearly longitudinal thickness vibration has a coupling k² of up to 8.1%, with the plate's normal along c. Along it, the static permittivity with the cell held is 19.2, and the stiffness against stretching is 70 GPa. A shear thickness vibration's k² is up to 11.3%, with the normal along any direction 33° from c.", "In a film that its substrate holds in the plane, the transverse coefficient e₃₁,f, which is the charge on its faces for a stretch in the plane, is up to 1.08 C/m² in size, with the film's normal along c. The harvesting figure e₃₁,f²/ε is up to 6.3 GPa, with the normal along c, where the film's relative permittivity is 20.9.", "In size, the largest longitudinal d is 31.4 pC/N, along c. The largest voltage coefficient g of a plate with electrodes on its faces, which is d over the free crystal's permittivity, both along its normal, is 146 mV m/N, along c. The largest shear coefficient of any cut is 36.0 pC/N in size, with the field along any direction 34° from c, and the shear in a plane that contains the field. The hydrostatic coefficient, which is the polarisation that an equal pressure on all sides gives, is 3.7 pC/N in size. For a field along the polar axis, in whichever sense gives the larger result, the least of the three principal strain coefficients is −13.8 pC/N."]}, "run_times": {"this_property": ["r²SCAN+rVV10 finite-difference Γ-point phonons with their ground state (24 atoms, 45 k-points): 29 min on 16 vCPUs (AMD EPYC).", "r²SCAN DFPT permittivity and Born charges with their ground state (24 atoms, 45 k-points, 288-point k-mesh for the field's response in a reduced basis): 27 min on 16 vCPUs (AMD EPYC).", "r²SCAN+rVV10 single point with Berry-phase polarisation, 5 runs (24 atoms, 54 k-points): 1.7 to 3.5 min each on 16 vCPUs, summing to 13 min.", "Together these used 19 vCPU-hours."]}}